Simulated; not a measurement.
{"formula": "SrZn11Al", "space_group": "C2/m", "property": "Bader charges", "method": {"name": "r²SCAN, with Bader's analysis of the density", "program": "our DFT code", "known_error": "In our tests on over 100 crystals, our DFT code's and VASP's mean charges of an element differed by 0.01 e in the median, and by about 0.3 e at most, in perchlorates, where our DFT code's match a calculation with all the electrons."}, "notes": ["Sites are numbered by element in the order of the structure's list, and are given only where an element's atoms differ by 0.05 e or more.", "A Bader charge is not an oxidation state: in a salt it's usually smaller, and in an alloy it also counts how the atoms share the space.", "Our own script averages the atoms' charges, and gives any maximum of the density on a bond between two like atoms of a non-metal or metalloid to those atoms.", "Electrons between the atoms, as in an electride, count as an atom's unless the density has a maximum there."], "values": {"mean_charges_e": {"Sr": 1.28, "Zn": -0.19, "Al": 0.83}, "charges_of_unlike_sites_e": {"Zn1": -0.39, "Zn2": -0.13, "Zn3": -0.27, "Zn4": -0.1}, "mean_basin_volumes_Å3": {"Sr": 17.8, "Zn": 16.2, "Al": 12.3}}, "structure": {"cell": {"a": 5.213, "b": 12.621, "c": 6.848, "beta": 112.46}, "sites": [["Sr", "2a", 0, 0, 0], ["Zn", "2c", 0, 0, 0.5], ["Zn", "4e", 0.25, 0.25, 0], ["Zn", "8j", 0.1155, 0.3846, 0.2265], ["Zn", "8j", 0.1774, 0.1787, 0.3565], ["Al", "2d", 0, 0.5, 0.5]], "relaxed_in": "r²SCAN", "starting_structure": "a calculated one from the Alexandria database"}, "ground_state": {"method": "r²SCAN", "program": "our DFT code", "energy_above_hull_meV_per_atom": 76, "magnetic_order": "none"}, "run_times": {"this_property": ["Our DFT code, r²SCAN single point with Bader charges (13 atoms, 450 k-points): 24 s on 16 vCPUs (AMD EPYC)."]}}